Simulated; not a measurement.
{"formula": "GaP", "space_group": "P6_3mc", "property": "point defect", "of": {"defect": "O on P's site"}, "method": {"name": "DD-RSH-CAM supercell at one k-point, with the atoms held where r²SCAN left them after a search in PBEsol, and corrected for its size", "program": "VASP 6.6.1, with our DFT code for the band gap and the permittivities, and pydefect 0.10.1 for the correction", "known_error": "Seventeen donors' levels were 0.19 eV from measured ones on average, but the six deeper than 0.1 eV were 0.4 off and the worst 1.7."}, "notes": ["Charges from +1 to −3 were calculated, in a supercell of 48 atoms whose images lie 10.0 Å apart. There, at one mean-value k-point, away from Γ, VASP relaxed 17 defect structures with PBEsol, and then, with r²SCAN, the best at each charge that the defect held. A relaxation stops, often at its first step in the second functional, once it is predicted to gain under 4 meV more in the first or 8 meV in the second, and that gain is counted. One that runs out of steps may have up to 50 meV left. The size correction (after Kumagai and Oba) uses a static permittivity of 10.9 to 11.6 by axis.", "Only the nearest neighbours are listed, so longer bonds may be left out.", "The remaining notes are on the crystal's structure and ground state.", "The gap in r²SCAN is typically 20 to 30% too narrow, by our tests."], "caution": "Some of these results are doubtful; see the notes after them.", "structure": {"cell": {"a": 3.844, "c": 6.334}, "sites": [["Ga", "2b", "1/3", "2/3", 0], ["P", "2b", "1/3", "2/3", 0.3739]], "relaxed_in": "r²SCAN", "starting_structure": "a calculated one from the Open Quantum Materials Database"}, "values": {"host_band_gap_eV": 2.29, "stable_charges": [1, 0, -1], "transition_levels": [{"charges": "+1/0", "above_valence_band_eV": 1.26, "below_conduction_band_eV": 1.03}, {"charges": "0/-1", "above_valence_band_eV": 1.35, "below_conduction_band_eV": 0.94}]}, "measured": ["Measured on GaP (F-43m): defect level above the valence band 1.452 eV (for O, deep donor, O0/O+ transition, P site).", "Measured on GaP (F-43m): defect level above the valence band 1.4515 eV (for O, donor, photoneutralization threshold).", "Measured on GaP (phase not stated): defect level below the conduction band 897 meV (for O, 2 K, donor, P site, infrared photoluminescence).", "Measured on GaP (F-43m): defect level below the conduction band 0.78 eV (for O, donor on P site, first of two bound electrons, thermal emission activation energy)."], "ground_state": {"method": "r²SCAN", "program": "our DFT code", "energy_above_hull_meV_per_atom": 10, "magnetic_order": "none"}, "notes_on_the_results": {"notes": ["VASP then ran DD-RSH-CAM on five of the defect's structures and on the perfect cell, with the atoms held. Those are the states that were stable in r²SCAN or might become so, and the hybrid hasn't tested any other charge. The valence-band top is the perfect cell's highest level, moved by r²SCAN's step from its k-point to the true top, and the gap of 2.3 eV is DD-RSH-CAM's by our DFT code. DD-RSH-CAM's share of exact exchange falls from 100% at short range to 11% at long range, which is the inverse of the crystal's electronic permittivity, and is half way between at 0.4 Å.", "As the Fermi level rises through the gap, the defect's charge goes from +1 to 0, then −1. (+1/0) lies 1.26 eV above the valence-band top and 1.03 eV below the conduction-band bottom. (0/−1) lies 1.35 eV above the valence-band top and 0.94 eV below the conduction-band bottom.", "Counting from the valence-band top, the study from r²SCAN's energies, in HSE06's gap of 2.2 eV, has (+1/0) at 1.16 eV; (0/−1) at 1.28 eV. That puts (+1/0) 1.00 eV and (0/−1) 0.88 eV below HSE06's conduction-band bottom.", "At a charge of +1, it has 4 Ga at 2.15 to 2.20 Å, where P had 4 Ga at 2.36 Å. At a charge of 0, with one unpaired electron and 51% of the atoms' spin on four Ga, it has 4 Ga at 2.12 to 2.15 Å, where P had 4 Ga at 2.36 Å. At a charge of −1, it has 3 Ga at 1.94 to 2.06 Å, where P had 4 Ga at 2.36 Å (of which 1 Ga is now 2.94 Å away), and lies 0.9 Å off the site.", "The charge 0 is stable by only 0.05 eV, which is within this method's error, so it may not be stable at all.", "The remaining notes are on the crystal's structure and ground state.", "The crystal lies 10 meV per atom above another structure of this formula, a measured one (COD 9008846) in space group F-43m."]}, "run_times": {"this_property": ["Our DFT code, r²SCAN DFPT permittivity and Born charges with their ground state (4 atoms, 245 k-points, 600-point k-mesh for the density and further k-points of its own for the field's response): 7 s on 16 vCPUs (AMD EPYC).", "Our DFT code, RPA@r²SCAN dielectric matrix at one q-point with its ground state (4 atoms, 2×2×2 k-mesh, 727 empty bands, 150 eV screening cutoff): 6 s on 4 vCPUs (AMD EPYC).", "Our DFT code, DD-RSH-CAM single point (4 atoms, 144 k-points): 11 s on 16 vCPUs (AMD EPYC).", "Our DFT code, DD-RSH-CAM's screened stand-in single point with band energies (4 atoms, 144 k-points, bands at 2 k-points): 16 s on 16 vCPUs (AMD EPYC).", "Our DFT code, r²SCAN single point (4 atoms, 144 k-points): 5 s on 4 vCPUs (Intel Xeon Platinum 8375C).", "Our DFT code, HSE06 single point with band energies (4 atoms, 144 k-points, bands at 2 k-points): 13 s on 16 vCPUs (AMD EPYC).", "Our DFT code, r²SCAN single point with band energies (4 atoms, 320 k-points, bands at 4 k-points): 5 s on 4 vCPUs (AMD EPYC).", "Our DFT code, r²SCAN DFPT Γ-point phonons, permittivity and Born charges with their ground state (4 atoms, 245 k-points, 600-point k-mesh for the density and further k-points of its own for the field's response): 34 s on 4 vCPUs (AMD EPYC).", "pydefect, finite-size charge corrections, 22 runs: 2 to 3 s each on 4 vCPUs (AMD EPYC), summing to 56 s.", "Its runs, timed or not, include those on the perfect crystal, and the semilocal search for the defect's structures."]}}